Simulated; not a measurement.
{"formula": "Sc2CuGa2", "space_group": "P4/mbm", "property": "electric field gradients and quadrupole couplings", "method": {"name": "r²SCAN", "program": "dft", "known_error": "In our tests on 74 crystals, 83 quadrupole couplings of various elements lay typically 10% from the measured ones, and within 25% four times in five, though small ones can be far off."}, "notes": ["The gradients are for atoms at rest. Vzz is the tensor's principal value of largest size. A coupling is the size of eQVzz/h, for the isotope's tabulated quadrupole moment Q (Stone, IAEA, INDC(NDS)-0833, 2021)."], "caution": "Some of these results are doubtful; see the notes after them.", "values": {"sites": {"Sc": {"Vzz_1e21_V_per_m2": -2.71, "asymmetry": 0.33, "isotope": "45Sc", "quadrupole_coupling_size_MHz": 14.4, "highest_NQR_line_MHz": 3.05}, "Cu": {"Vzz_1e21_V_per_m2": -0.6, "asymmetry": 0.0, "Vzz_axis": "along c", "isotope": "63Cu", "quadrupole_coupling_size_MHz": 3.19, "highest_NQR_line_MHz": 1.59}, "Ga": {"Vzz_1e21_V_per_m2": -7.39, "asymmetry": 0.03, "isotope": "69Ga", "quadrupole_coupling_size_MHz": 30.6, "highest_NQR_line_MHz": 15.3}}}, "structure": {"cell": {"a": 6.478, "c": 4.226}, "sites": [["Sc", "4g", 0.1681, 0.6681, 0], ["Cu", "2b", 0, 0, 0.5], ["Ga", "4h", 0.3612, 0.8612, 0.5]], "relaxed_in": "r²SCAN", "starting_structure": "a calculated one from the Alexandria database"}, "ground_state": {"method": "r²SCAN", "program": "dft", "energy_above_hull_meV_per_atom": 63, "magnetic_order": "none"}, "notes_on_the_results": {"notes": ["By Löwdin's projections, Cu's d orbitals hold 9.67 electrons, and dxy + dx²−y² − (dxz + dyz)/2 − dz² is −0.09, with z along the axis of Vzz. These counts move charge from anions to cations, so they compare only between sites with like neighbours, and to about 0.03 electron. A positive imbalance makes Vzz more positive, but uneven p orbitals, which aren't counted, often outweigh it.", "At Sc and Ga, a coarser mesh of k-points may change the gradient by up to a quarter, or by 0.04 × 10²¹ V/m² where it is small.", "The remaining notes are on the crystal's structure and ground state.", "Another structure of this formula, one from Alexandria in space group C2/m, lies 50 meV per atom below the crystal."]}, "run_times": {"this_property": ["r²SCAN single point with electric field gradients (10 atoms, 2,106 k-points): 11 s on 16 vCPUs (AMD EPYC).", "r²SCAN single point with electric field gradients (10 atoms, 1,000 k-points): 32 s on 4 vCPUs (Intel Xeon).", "r²SCAN single point (10 atoms, 504 k-points): 28 s on 4 vCPUs (Intel Xeon).", "Together these used 6.9 vCPU-minutes."]}}